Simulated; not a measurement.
{"formula": "CsAgIn2Cl8", "space_group": "R-3", "property": "spin–orbit splittings at the band edges", "method": {"name": "r²SCAN with spin–orbit coupling", "program": "dft", "known_error": "In our tests on 11 semiconductors with no atom heavier than tellurium, r²SCAN's split-off energies were typically 5% under the measured ones (in Carrier and Wei, arXiv:cond-mat/0403409), while its gaps are usually too narrow, and its spin splittings have had only one test against measurement (Sakano et al., arXiv:1205.3005)."}, "notes": ["The bands, and so the gap, were made self-consistent with spin–orbit coupling, with no atom moved.", "The crystal has an inversion, which with time reversal keeps every level twofold, so no band's spins are split.", "Coordinates of k are in the reciprocal axes of the conventional cell.", "The remaining notes are on the crystal's structure and ground state.", "r²SCAN+rVV10 puts Cu's and Ag's filled d levels too high, so such a compound's gap is typically 1 to 2 eV too narrow, and can close."], "structure": {"cell": {"a": 6.581, "c": 27.457}, "sites": [["Cs", "3a", 0, 0, 0], ["Ag", "3b", 0, 0, 0.5], ["In", "6c", 0, 0, 0.2466], ["Cl", "6c", 0, 0, 0.3333], ["Cl", "18f", 0.0035, 0.3133, 0.1107]], "relaxed_in": "r²SCAN+rVV10", "starting_structure": "a calculated one from the Alexandria database"}, "values": {"r²SCAN_gap_without_the_coupling_eV": 2.85, "r²SCAN_gap_with_the_coupling_eV": 2.81, "valence_top_at": "zone-boundary point k = (0, 0, 1.5)", "conduction_bottom_at": "Γ", "valence_spin_splitting_meV": 0, "valence_spin_splitting_coefficient_α_eV_Å": 0, "conduction_spin_splitting_meV": 0, "conduction_spin_splitting_coefficient_α_eV_Å": 0}, "ground_state": {"method": "r²SCAN+rVV10", "program": "dft", "energy_above_hull_meV_per_atom": 54, "magnetic_order": "none"}, "notes_on_the_results": {"notes": ["Without the coupling, neither edge is a threefold level that lies clear of the other bands, so no split-off energy is given."]}, "run_times": {"this_property": ["r²SCAN single point, 2 runs (12 atoms): 16 s (32 k-points) and 43 s (196 k-points) on 4 vCPUs (Intel Xeon).", "r²SCAN single point with band energies (12 atoms, 32 k-points, bands at 50 k-points): 10 s on 16 vCPUs (Intel Xeon).", "r²SCAN single point with band energies (12 atoms, 32 k-points, bands at 28 k-points): 30 s on 4 vCPUs (Intel Xeon).", "r²SCAN+SOC single point with band energies (12 atoms, 32 k-points, with a search for the band edges over many further k-points): 12 s on 16 vCPUs (Intel Xeon).", "Together these used 12 vCPU-minutes."]}}